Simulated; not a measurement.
{"formula": "Ba2Pt4Sn3Bi", "space_group": "P-4m2", "property": "Bader charges", "method": {"name": "r²SCAN, with Bader's analysis of the density", "program": "our DFT code", "known_error": "In our tests on over 100 crystals, our DFT code's and VASP's mean charges of an element differed by 0.01 e in the median, and by about 0.3 e at most, in perchlorates, where our DFT code's match a calculation with all the electrons."}, "notes": ["Sites are numbered by element in the order of the structure's list, and are given only where an element's atoms differ by 0.05 e or more.", "A Bader charge is not an oxidation state: in a salt it's usually smaller, and in an alloy it also counts how the atoms share the space.", "Our own script averages the atoms' charges, and gives any maximum of the density on a bond between two like atoms of a non-metal or metalloid to those atoms.", "Electrons between the atoms, as in an electride, count as an atom's unless the density has a maximum there.", "The values leave out spin–orbit coupling."], "structure": {"cell": {"a": 4.859, "c": 10.528}, "sites": [["Ba", "2g", 0, 0.5, 0.2446], ["Pt", "1a", 0, 0, 0], ["Pt", "1b", 0.5, 0.5, 0], ["Pt", "2g", 0, 0.5, 0.6302], ["Sn", "1c", 0.5, 0.5, 0.5], ["Sn", "2g", 0, 0.5, 0.8858], ["Bi", "1d", 0, 0, 0.5]], "relaxed_in": "r²SCAN", "starting_structure": "a calculated one from the Alexandria database"}, "values": {"mean_charges_e": {"Ba": 1.32, "Pt": -1.13, "Sn": 0.52, "Bi": 0.29}, "charges_of_unlike_sites_e": {"Pt1": -1.04, "Pt2": -1.03, "Pt3": -1.23, "Sn1": 0.4, "Sn2": 0.58}, "mean_basin_volumes_Å3": {"Ba": 25.7, "Pt": 27.0, "Sn": 21.5, "Bi": 24.9}}, "ground_state": {"method": "r²SCAN", "program": "our DFT code", "energy_above_hull_meV_per_atom": 21, "magnetic_order": "none"}, "run_times": {"this_property": ["Our DFT code, r²SCAN single point with Bader charges (10 atoms, 384 k-points): 47 s on 4 vCPUs (AMD EPYC)."]}}